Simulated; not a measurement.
{"formula": "GaTaO4", "space_group": "Pnc2", "property": "spin–orbit splittings at the band edges", "method": {"name": "r²SCAN with spin–orbit coupling", "program": "dft", "known_error": "In our tests on 11 semiconductors with no atom heavier than tellurium, r²SCAN's split-off energies were typically 5% under the measured ones (in Carrier and Wei, arXiv:cond-mat/0403409), while its gaps are usually too narrow, and its spin splittings have had only one test against measurement (Sakano et al., arXiv:1205.3005)."}, "notes": ["The bands, and so the gap, were made self-consistent with spin–orbit coupling, with no atom moved.", "Coordinates of k are in the reciprocal axes of the conventional cell.", "The remaining notes are on the crystal's structure and ground state.", "In a wide-gap oxide of Ti, V, Nb, Ta, Mo or W, the gap in r²SCAN is typically 0 to 15% below the measured edge of absorption, by our tests."], "caution": "The crystal's structure or ground state is in some doubt; see the notes after the results.", "values": {"r²SCAN_gap_without_the_coupling_eV": 3.98, "r²SCAN_gap_with_the_coupling_eV": 3.94, "valence_top_at": "near k = (0.08, 0, 0)", "conduction_bottom_at": "zone-boundary point k = (0.5, 0, 0)", "valence_spin_splitting_meV": 2, "conduction_spin_splitting_meV": 0, "conduction_spin_splitting_coefficient_α_eV_Å": 0.11}, "measured": ["Measured on GaTaO4 (P2/c): band gap 4.61 eV (powder, diffuse reflectance)."], "structure": {"cell": {"a": 4.935, "b": 4.637, "c": 5.575}, "sites": [["Ga", "2a", 0, 0, 0], ["Ta", "2b", 0.5, 0, 0.3548], ["O", "4c", 0.1776, 0.2294, 0.2796], ["O", "4c", 0.3289, 0.7246, 0.5561]], "relaxed_in": "r²SCAN", "starting_structure": "a calculated one from the Materials Project"}, "ground_state": {"method": "r²SCAN", "program": "dft", "energy_above_hull_meV_per_atom": 27, "magnetic_order": "none"}, "notes_on_the_results": {"notes": ["Without the coupling, neither edge is a threefold level that lies clear of the other bands, so no split-off energy is given.", "Spins at the valence edge: the band's two branches lie 2.2 meV apart. The edge lies 0.106 Å⁻¹ from Γ, where time reversal makes them meet, and 2.9 meV higher than the band there. That is more than the splitting, so the edge has been moved by something else, and no linear coefficient describes it.", "Spins at the conduction edge: the band's two branches lie within 1 meV of each other. Near the zone-boundary point k = (0.5, 0, 0) they part by 2αk, with a linear coefficient α of 0.11 eV Å along [1 0 0] and next to nothing across it. The spins keep mostly to one axis, along [0 1 0]. Their component along it makes up 98% of their squared length, with each direction of k weighted by its splitting squared. Rashba's pattern makes up 35% of the spins' squared length, with the same weights.", "The remaining notes are on the crystal's structure and ground state.", "The crystal lies 27 meV per atom above another structure of this formula, one built by analogy with a form of InTaO₄, in space group P2/c."]}, "run_times": {"this_property": ["r²SCAN+SOC single point with band energies (12 atoms, 72 k-points, with a search for the band edges over many further k-points): 36 s on 16 vCPUs (AMD EPYC)."]}}